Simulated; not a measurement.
{"property": "how strain changes a hop's barrier", "host": "3C-SiC", "formula": "SiC", "defect": "an interstitial Fe", "symbol": "Fe_i", "method": "Plane-wave PAW DFT, in a supercell of 256 sites with one k-point away from Γ, Gaussian smearing of 0.01 eV and no symmetry, at 0 K and without vibrations, dispersion or spin–orbit coupling. The starts are the lowest form and the highest saddle of the lowest path for long-range travel that a search with elastic bands had found in r²SCAN, without strain and with an older build. r²SCAN relaxed the atoms to 0.005 eV/Å without strain, and to 0.01 at each strain of the series. The saddle, to twice those forces, came from a minimum-mode search that tested its curvature and order once but not its ends, and was mostly followed by relaxations across that mode and our own Newton steps along it. HSE06 and PBEsol each moved the atoms again, without strain. Each method has its own lattice and elastic constants, and its cutoff's middle is 570 eV in r²SCAN, 390 eV in HSE06 and 390 eV in PBEsol. Each relaxed cell was searched for lower electronic states, with an open shell's net spin held. A strained one starts from the unstrained structure and magnetic order, so another form may come lower under strain. Dipoles come from the stress less the perfect supercell's, averaged over the defect's own symmetry.", "known_error": "This kind missed its check against measurements. The main methods missed five measured migration volumes, all small, by 93% of their mean size on average. Only one was in a host with a gap, germanium, where r²SCAN has the right sign but over twice the size. No saddle's anisotropy was checked. A migration volume can depend on the supercell's size, mostly in oxides and Ge. In r²SCAN a larger supercell changed 13 of 77 migration volumes by over 10% and 0.5 Å³, with a median of 19% among those. Ten of them were among the 32 in oxides, and two among the five in Ge.", "definitions": "Strain and stress are positive in tension. The conventional cell's a lies along x and its b in the plane of x and y, and tensors are listed as xx, yy, zz, yz, xz and xy. The elastic dipole is minus the formation energy's slope in the strain, with the atoms' chemical potentials fixed. The relaxation volume is that energy's slope in the pressure, where 1 Å³ is 6.24 meV/GPa. It's the crystal's change of volume at a fixed number of sites. An atom's listed neighbours are only its nearest, and may leave out bonds that are over about a tenth longer. The barrier is the saddle's energy over the lowest form's, which needn't lie beside it, and leaves out the defect's formation. The migration dipole is the saddle's less the mean over the lowest form's orientations, and a positive migration volume means that pressure raises the barrier. Under biaxial strain the crystal is a film on the named plane with a free face, and under uniaxial stress a bar along the named direction with free sides, both by linear elasticity. Slopes are for the printed orientation under each equivalent plane or direction. The series takes at each sign the one that lowers the energy most, as if the defect could turn, and does so for the form and the saddle separately, so it gives the easiest copy of this hop, which needn't be enough for long-range travel. The barrier's slopes hold only while a strain splits the lowest form's orientations by less than kT.", "notes": ["This charge needn't be the stable one at a given Fermi level."], "host_crystal": {"space_group": "F-43m", "a_b_c_Å": {"r²SCAN": [4.357, 4.357, 4.357], "HSE06": [4.349, 4.349, 4.349], "PBEsol": [4.356, 4.356, 4.356]}, "volume_per_atom_Å3": {"r²SCAN": 10.34, "HSE06": 10.28, "PBEsol": 10.33}, "bulk_modulus_GPa": {"r²SCAN": 226, "HSE06": 232, "PBEsol": 221}, "elastic_constants_in_r²SCAN_GPa": {"C11": 413, "C12": 133, "C44": 260}, "band_gap_eV": {"r²SCAN": 1.72, "HSE06": 2.22, "PBEsol": 1.24}, "gap_under_pressure_meV_per_GPa": {"r²SCAN": -2.8, "HSE06": -2.6, "PBEsol": -4.0}}, "lowest_form": {"charge": 0, "net_spin_μB": 2, "structure_in_r²SCAN": {"point_group_within_0.04_Å": "3m", "in_words": "One Fe lies between the sites, with 1 C at 1.85 Å, 3 C at 2.05 Å and 6 Si at 2.23 to 2.33 Å. The largest moments, in μB, are 1.41 on Fe and 0.20 on C.", "nearest_atoms_Å": ["Fe 0.00 0.00 0.00", "C -1.07 -1.07 -1.07", "C 1.24 1.24 -1.06", "C 1.24 -1.06 1.24", "C -1.06 1.24 1.24", "Si 0.13 0.13 -2.22", "Si 0.13 -2.22 0.13", "Si -2.22 0.13 0.13", "Si 0.08 0.08 2.32", "Si 2.32 0.08 0.08", "Si 0.08 2.32 0.08"]}, "Bader_charges_and_volumes_in_r²SCAN": "Fe +0.10 e and 9.6 Å³; the perfect host's C -2.89 e and 16.5 Å³; the perfect host's Si +2.89 e and 4.2 Å³", "elastic_dipole_eV": {"r²SCAN": [13.6, 13.6, 13.6, -0.9, -0.9, -0.9], "HSE06": [13.9, 13.9, 13.9, -1.0, -1.0, -1.0], "PBEsol": [12.2, 12.2, 12.2, -0.8, -0.8, -0.8]}, "relaxation_volume_Å3": {"r²SCAN": 9.6, "HSE06": 9.6, "PBEsol": 8.9}}, "saddle": {"charge": 0, "net_spin_μB": 2, "structure_in_r²SCAN": {"point_group_within_0.04_Å": "1", "in_words": "One Fe lies between the sites, with 2 C at 1.92 to 1.97 Å, 1 Si at 1.99 Å, 1 C at 2.14 Å, 2 Si at 2.15 Å and 1 Si at 2.62 Å. One Si has 3 C at 1.77 to 1.99 Å and 1 Fe at 1.99 Å, and lies 0.54 Å from a site of Si, which in the perfect crystal has 4 neighbours at a mean 1.89 Å. The host's other largest moves are C by 0.35 Å. The largest moments, in μB, are 1.81 on Fe.", "nearest_atoms_Å": ["Si -0.86 0.47 -0.19", "Fe 0.86 -0.47 0.19", "C -1.71 1.33 -1.49", "C -1.61 -0.95 0.80", "C 0.79 -1.24 -1.56", "C 0.56 1.35 0.88", "C 2.83 -1.02 0.79", "Si 1.78 0.14 2.03", "Si 1.80 -2.31 -0.40", "Si -0.43 -2.06 1.83"]}, "Bader_charges_and_volumes_in_r²SCAN": "Fe -0.08 e and 10.5 Å³; Si +2.54 e and 5.6 Å³", "elastic_dipole_eV": {"r²SCAN": [21.1, 23.9, 18.5, 8.2, 0.8, -12.3], "HSE06": [21.0, 24.1, 18.7, 8.2, 0.6, -12.0], "PBEsol": [18.9, 21.1, 17.2, 6.8, 1.5, -11.9]}, "relaxation_volume_Å3": {"r²SCAN": 15.0, "HSE06": 14.7, "PBEsol": 13.8}}, "hop": {"largest_moves_between_its_ends": "Fe by (1.0, 1.0, -1.2) Å", "barrier_eV": {"r²SCAN": 2.82, "HSE06": 2.64, "PBEsol": 2.98}, "migration_dipole_eV": {"r²SCAN": [7.5, 10.3, 4.9, 8.2, 0.8, -12.3], "HSE06": [7.1, 10.2, 4.8, 8.2, 0.6, -12.0], "PBEsol": [6.6, 8.8, 5.0, 6.8, 1.5, -11.9]}, "migration_volume_Å3": {"r²SCAN": 5.3, "HSE06": 5.1, "PBEsol": 4.9}, "slopes_of_the_barrier": {"meV_per_%_of_biaxial_strain": {"(0 0 1)": {"r²SCAN": -147, "HSE06": -141, "PBEsol": -120}, "(0 1 0)": {"r²SCAN": -57, "HSE06": -50, "PBEsol": -54}, "(1 0 0)": {"r²SCAN": -103, "HSE06": -103, "PBEsol": -92}}, "meV_per_%_of_strain_under_uniaxial_stress": {"[1 1 0]": {"r²SCAN": 38, "HSE06": 39, "PBEsol": 48}, "[1 -1 0]": {"r²SCAN": -193, "HSE06": -188, "PBEsol": -175}, "[1 0 -1]": {"r²SCAN": -22, "HSE06": -21, "PBEsol": -15}, "[0 1 1]": {"r²SCAN": -131, "HSE06": -132, "PBEsol": -113}, "[0 1 -1]": {"r²SCAN": 22, "HSE06": 23, "PBEsol": 16}, "[1 0 1]": {"r²SCAN": -38, "HSE06": -32, "PBEsol": -43}}}, "classical_rates_with_an_assumed_prefactor_of_1e13_per_s": {"at_400_°C": {"log10_of_hops_per_s": {"r²SCAN": -8.1, "HSE06": -6.8, "PBEsol": -9.3}, "factor_at_1_GPa_of_pressure": {"r²SCAN": 0.56, "HSE06": 0.58, "PBEsol": 0.59}, "range_of_the_methods_in_decades": 2.5}, "at_1000_°C": {"log10_of_hops_per_s": {"r²SCAN": 1.8, "HSE06": 2.5, "PBEsol": 1.2}, "factor_at_1_GPa_of_pressure": {"r²SCAN": 0.74, "HSE06": 0.75, "PBEsol": 0.76}, "range_of_the_methods_in_decades": 1.3}}}, "agreement_of_the_methods": "Each of the defect's volumes and slopes has 3 methods. Of the 12 that aren't close to zero, they agree on every sign, and their range is a median 13% of the largest size.", "series_in_r²SCAN": {"hydrostatic_pressure": {"volume_change_%": [-1.5, 0.0, 1.5], "pressure_GPa": [3.51, 0.0, -3.29], "lowest_form": {"change_in_formation_energy_meV": [209, 0, -200], "mean_distance_from_Fe_to_its_4_nearest_C_Å": [1.987, 1.997, 2.007]}, "saddle": {"change_in_formation_energy_meV": [322, 0, -313], "mean_distance_from_Fe_to_its_3_nearest_C_Å": [1.996, 2.007, 2.018]}, "barrier_eV": [2.932, 2.818, 2.705]}, "biaxial_strain_on_(0 0 1)_unless_another_is_named": {"strain_%": [-2.0, -1.0, 0.0, 1.0, 2.0], "stress_GPa": [-9.86, -4.76, 0.0, 4.44, 8.6], "volume_change_per_unit_strain": 1.35, "lowest_form": {"change_in_formation_energy_meV": [377, 186, 0, -183, -362], "mean_distance_from_Fe_to_its_4_nearest_C_Å": [1.979, 1.988, 1.997, 2.006, 2.015]}, "saddle": {"plane": ["(0 1 0)", "(0 1 0)", null, "(0 0 1)", "(0 0 1)"], "change_in_formation_energy_meV": [464, 236, 0, -333, -668], "mean_distance_from_Fe_to_its_3_nearest_C_Å": [1.989, 1.998, 2.007, 2.02, 2.032]}, "barrier_eV": [2.905, 2.868, 2.818, 2.668, 2.512]}, "uniaxial_stress_along_[1 1 0]_unless_another_is_named": {"strain_%": [-1.0, 0.0, 1.0], "stress_GPa": [-5.02, 0.0, 4.75], "volume_change_per_unit_strain": 0.72, "lowest_form": {"direction": ["[1 1 0]", null, "[1 -1 0]"], "change_in_formation_energy_meV": [85, 0, -109], "mean_distance_from_Fe_to_its_4_nearest_C_Å": [1.992, 1.997, 2.002]}, "saddle": {"direction": ["[1 1 0]", null, "[1 -1 0]"], "change_in_formation_energy_meV": [50, 0, -293], "mean_distance_from_Fe_to_its_3_nearest_C_Å": [2.005, 2.007, 2.018]}, "barrier_eV": [2.783, 2.818, 2.634]}}, "run_times": ["r²SCAN relaxation and search for lower states of the perfect supercell, in the DFT code (256 atoms): 160 s on 8 vCPUs (AMD EPYC).", "r²SCAN relaxation and search for lower states, in the DFT code (257 atoms): 436 s on 8 vCPUs (AMD EPYC).", "r²SCAN relaxations and searches for lower states under strain of the perfect supercell, in the DFT code, 5 runs (256 atoms): 246 to 801 s each on 8 vCPUs (AMD EPYC).", "r²SCAN relaxations and searches for lower states under strain, in the DFT code (257 atoms): 5,493 s on 8 vCPUs (Intel Xeon).", "r²SCAN saddle search and search for lower states, in the DFT code (257 atoms): 3,024 s on 8 vCPUs (AMD EPYC).", "r²SCAN saddle searches and searches for lower states under strain, in the DFT code (257 atoms): 6,681 s on 8 vCPUs (Intel Xeon).", "HSE06 relaxation and search for lower states of the perfect supercell, in the DFT code (256 atoms): 32 s on one H200.", "HSE06 relaxation and search for lower states, in the DFT code (257 atoms): 1,835 s on 16 vCPUs (Intel Xeon).", "HSE06 saddle search and search for lower states, in the DFT code (257 atoms): 2,731 s on 16 vCPUs (AMD EPYC).", "PBEsol relaxation and search for lower states of the perfect supercell, in the DFT code (256 atoms): 73 s on 8 vCPUs (AMD EPYC).", "PBEsol relaxation and search for lower states, in the DFT code (257 atoms): 252 s on 8 vCPUs (AMD EPYC).", "PBEsol saddle search and search for lower states, in the DFT code (257 atoms): 328 s on 8 vCPUs (Intel Xeon)."]}